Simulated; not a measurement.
{"formula": "Eu5Cr2O12", "space_group": "C2/m", "property": "band gap", "method": {"name": "HSE06, without phonons or spin–orbit coupling", "program": "dft", "known_error": "In our tests on 44 magnetic insulators of 3d metals, HSE06 missed the measured gap, mostly an edge of absorption, by 0.7 eV on average, and was usually too wide."}, "notes": ["HSE06 can hold up moments and open a false gap in a compound that is really a metal, as many with one d electron or a mixed valence are.", "HSE06 with spin–orbit coupling isn't set up here for magnets.", "Spin–orbit coupling, which is left out, splits a partly filled f shell, and may change this gap markedly.", "Coordinates of k are in the reciprocal axes of the conventional cell.", "The remaining notes are on the crystal's structure and ground state.", "r²SCAN can make the volume of a compound of divalent Eu 5% too small. It also binds trivalent Eu too weakly, by about 0.6 eV for each Eu atom beyond its usual error, in our test against measurement.", "r²SCAN can give a metal moments that are too large, or that the real one lacks, and can choose the wrong order."], "caution": "The crystal's structure or ground state is in some doubt; see the notes after the results.", "structure": {"cell": {"a": 12.355, "b": 5.803, "c": 7.398, "beta": 107.33}, "sites": [["Eu", "2a", 0, 0, 0], ["Eu", "4i", 0.3102, 0, 0.1449], ["Eu", "4i", 0.311, 0, 0.6669], ["Cr", "4h", 0, 0.2403, 0.5], ["O", "4i", 0.0007, 0, 0.6691], ["O", "4i", 0.4998, 0, 0.6754], ["O", "8j", 0.1541, 0.2488, 0.0783], ["O", "8j", 0.1548, 0.261, 0.5763]], "relaxed_in": "r²SCAN", "starting_structure": "a guess, made by putting other elements into another crystal's structure, and relaxing or resizing it with learned potentials"}, "values": {"band_gap_eV": 0.5, "gap_type": "direct", "valence_top_at": "zone-boundary point k = (0.5, 0.5, 0)", "conduction_bottom_at": "zone-boundary point k = (0.5, 0.5, 0)", "least_direct_gap_eV": 0.5, "band_gap_with_spin_orbit_eV": null}, "ground_state": {"method": "r²SCAN", "program": "dft", "energy_above_hull_meV_per_atom": 36, "band_gap_eV": 0.0, "magnetic_order": "ferromagnetic"}, "notes_on_the_results": {"notes": ["Both edges belong to the majority spin.", "The remaining notes are on the crystal's structure and ground state.", "Its Eu has a moment of about 6 μB, which marks it as trivalent, or nearly so. The real trivalent ion has no moment in its ground state, since its orbital moment, which is left out here, cancels its spin. r²SCAN also puts its one empty majority-spin 4f level at or just above the Fermi level, which closes any real gap or makes it far too narrow.", "r²SCAN puts europium's filled 4f states too high, which often closes a gap, and then makes its magnetic order unreliable. In that functional the crystal's electrons nearly fill whole bands, so the real one may well be a semiconductor."]}, "run_times": {"this_property": ["HSE06 single point with band energies, 3 runs (19 atoms, 75 k-points, spin-polarised): from 1.7 min (bands at 7 k-points) to 5.0 min (bands at 12 k-points) on 16 vCPUs, summing to 8.4 min.", "PBEsol+U single point, 5 runs (19 atoms, 15 k-points, spin-polarised): 13 to 27 s each on 4 vCPUs (Intel Xeon), summing to 1.7 min.", "PBEsol+U search for the lowest filling of the orbitals (19 atoms, 15 k-points, spin-polarised, light settings): 6.7 min on 4 vCPUs (Intel Xeon).", "Together these used 2.8 vCPU-hours."]}}